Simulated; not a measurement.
{"formula": "SnGe(PO4)2", "space_group": "C2/m", "property": "Bader charges", "method": {"name": "r²SCAN, with Bader's analysis of the density", "program": "our DFT code", "known_error": "In our tests on over 100 crystals, our DFT code's and VASP's mean charges of an element differed by 0.01 e in the median, and by about 0.3 e at most, in perchlorates, where our DFT code's match a calculation with all the electrons."}, "notes": ["A Bader charge is not an oxidation state: in a salt it's usually smaller, and in an alloy it also counts how the atoms share the space.", "Our own script averages the atoms' charges, and gives any maximum of the density on a bond between two like atoms of a non-metal or metalloid to those atoms.", "The values leave out spin–orbit coupling.", "The remaining notes are on the crystal's structure and ground state.", "The gap in r²SCAN is typically 20 to 30% too narrow, by our tests."], "values": {"mean_charges_e": {"Sn": 1.62, "Ge": 2.69, "P": 3.89, "O": -1.51}, "mean_basin_volumes_Å3": {"Sn": 20.2, "Ge": 5.7, "P": 2.8, "O": 14.3}}, "structure": {"cell": {"a": 7.846, "b": 5.111, "c": 7.329, "beta": 93.12}, "sites": [["Sn", "2a", 0, 0, 0], ["Ge", "2c", 0, 0, 0.5], ["P", "4i", 0.3641, 0, 0.707], ["O", "4i", 0.231, 0, 0.5475], ["O", "4i", 0.301, 0, 0.8976], ["O", "8j", 0.0214, 0.2528, 0.3136]], "relaxed_in": "r²SCAN", "starting_structure": "a calculated one from the Open Quantum Materials Database"}, "ground_state": {"method": "r²SCAN", "program": "our DFT code", "energy_above_hull_meV_per_atom": 37, "magnetic_order": "none"}, "run_times": {"this_property": ["Our DFT code, r²SCAN single point with Bader charges (12 atoms, 288 k-points): 22 s on 4 vCPUs (AMD EPYC)."]}}